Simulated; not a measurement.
{"material": "amorphous SiO₂/largely crystalline HfO₂ with an oxide layer of Sm", "family": "dipole layers between amorphous silica and largely crystalline hafnia", "design": {"dopant": "Sm", "codopant": null, "share": 50}, "added_cations_1e14_per_cm2": {"Sm": 7.26}, "method": "Learned potentials made this structure. NEP89 quenched the two films, and PET-MAD relaxed them, and then, with every mass set to 25 u, melted the middle of the stack at 5000 K, held it at 3200 K for 4.5 ps, cooled it to 1400 K in 9 ps and then to 100 K, and relaxed it. r²SCAN in our DFT code at 500 eV (PAW, Γ point, dipole correction) then relaxed it for up to 12 steps, towards 0.12 eV/Å. Atoms tagged 0 stayed where the potentials put them, and those tagged 2 moved as one body. The undoped stacks' and crystalline oxides' values were calculated beforehand in our DFT code, with the same PAW files. A threshold shift is the vacuum step of a blank, which is the same stack with a layer of HfO₂, less this stack's. The learned potential is poor for open 4f shells, so it melted Y in place of Sm, and only the DFT relaxation tells the two apart. There Sm is trivalent, with its 4f electrons held in the core, so their levels are left out of the gap.", "check_against_measurements": "This method missed its check: for six elements, differences between mean shifts were 0.32 V off, where 0.25 was allowed and predicting no change gives 0.44. That supports a large change's direction, and not its size. The other quantities are unchecked. No measured shift was compared for Sm.", "limits": "There is no silicon channel, gate metal or fixed charge, and the layer was put at the interface by hand. The potentials have no explicit long-range electrostatics. PET-MAD's energies favour large dipoles more than r²SCAN's do, so it probably exaggerates differences between layers. The slab's free faces can set its gap. The melt's height is fixed by an assumed volume for each oxide, which the added thickness mostly repeats.", "note": "This is one small glass. Its step scatters from glass to glass by 0.6 to 1.2 V, depending on the layer, so only the mean of many is a prediction. A state's shares are as our DFT code divides it among the atoms, and another division would give other shares.", "caution": "Some of these results are doubtful; see the notes after them.", "zero_of_the_shifts": "The blank only adds HfO₂ to HfO₂, which should shift nothing, yet its vacuum step lies 0.26 ± 0.05 V from that of the stack with no layer, for an unknown cause. So the zero of these shifts is unsure by about that much, and those from the blank were mostly more negative than the measured ones.", "threshold_shift_of_all_cells_V": {"mean": -0.612, "standard_error": 0.08, "cells": 127, "mean_from_the_stack_with_no_layer": -0.344}, "r2SCAN": {"vacuum_step_hafnia_less_silica_eV": -0.758, "slab_gap_eV": 4.024, "highest_filled_state_shares": {"O": 0.94, "Si": 0.0, "Hf": 0.05, "Sm": 0.01}, "lowest_empty_state_shares": {"O": 0.41, "Si": 0.0, "Hf": 0.58, "Sm": 0.01}, "threshold_shift_V": -0.158, "largest_force_left_eV_per_angstrom": 0.063, "dopants": {"Sm": {"effective_coordination_number": 5.71, "oxygen_bond_angstrom": 2.34, "share_of_its_oxygens_on_Si": 0.39, "share_of_its_oxygens_on_Hf": 0.61}}, "Si_O_Si_bridges": 42, "oxygens_on_one_Si": 12, "O_O_bonds": 0}, "structure_from_the_learned_potentials": {"cell_angstrom": [10.5, 10.5, 30.0], "elements": "O O O O O O O O O O Si O O Si O Si O Si Si Si O O Si O Si Si O O O O O O O O O Si Si Si Si O O O O Si Si Si Si O O O O O O Si O Si Si Si O Si Si O O O Si O O O O O O O O O Hf O O Hf O O O O Hf Hf O Hf Hf O O O O O O O Hf Hf Hf O O O Hf O O O O Hf O O O O O Hf Hf O O O O Hf O O O Hf Hf O O Hf Hf O O O Hf O Hf O O Hf Hf O Hf O Hf O O O O O Sm O Sm O O Sm Sm Sm O Sm Sm O O O Sm O O O", "tags": "11111101011001100110110011000111111010000000110010101101010001010100000021221212222211112112111112211221111222121222221121212211222221111121221111111111111111111111", "positions_angstrom": [[8.038, 3.137, 14.791], [2.101, 7.842, 12.082], [9.068, 10.116, 10.945], [1.036, 0.591, 10.552], [10.364, 4.338, 13.889], [1.905, 5.127, 12.478], [4.453, 9.65, 7.078], [7.218, 0.534, 12.975], [8.537, 1.467, 6.629], [9.968, 5.362, 11.427], [2.884, 6.451, 12.133], [7.376, 3.233, 5.316], [0.946, 4.693, 7.318], [3.156, 1.735, 13.174], [7.601, 4.998, 18.703], [6.876, 3.673, 9.239], [5.668, 2.308, 6.841], [5.656, 0.103, 12.511], [1.433, 2.176, 10.698], [7.638, 4.477, 6.357], [7.635, 4.572, 10.33], [6.96, 2.113, 9.734], [7.037, 1.801, 6.101], [3.736, 7.984, 9.136], [3.863, 2.405, 16.042], [10.272, 10.277, 9.873], [4.227, 7.091, 6.73], [0.634, 2.072, 6.909], [2.06, 8.692, 7.211], [9.728, 0.004, 13.404], [3.731, 6.625, 13.547], [3.852, 6.084, 10.854], [5.716, 0.078, 10.894], [0.386, 2.991, 11.652], [8.221, 7.064, 10.711], [10.15, 5.696, 7.341], [8.509, 10.078, 12.456], [1.544, 3.213, 7.647], [5.978, 0.838, 9.488], [6.539, 0.26, 5.724], [0.088, 8.867, 9.043], [5.784, 6.479, 8.706], [7.687, 3.846, 7.855], [4.573, 2.698, 7.967], [7.114, 7.4, 11.846], [4.809, 7.052, 9.925], [0.469, 8.68, 7.461], [9.09, 5.178, 6.216], [5.799, 7.811, 10.951], [5.279, 3.87, 8.881], [6.741, 6.399, 13.011], [10.352, 9.984, 6.686], [2.767, 2.236, 11.668], [9.544, 3.644, 15.121], [9.738, 0.863, 8.816], [0.401, 4.46, 12.357], [5.798, 6.813, 7.099], [8.857, 5.662, 10.297], [4.536, 1.378, 8.923], [9.944, 0.983, 7.215], [3.575, 8.362, 7.548], [7.81, 8.648, 12.676], [6.461, 5.6, 6.27], [3.209, 2.787, 14.465], [6.073, 9.755, 6.94], [4.724, 1.318, 13.054], [9.519, 5.755, 8.835], [6.605, 8.215, 6.788], [3.15, 3.108, 7.306], [6.627, 10.364, 8.356], [1.504, 2.949, 9.235], [10.481, 7.232, 6.944], [4.648, 1.367, 22.867], [10.019, 8.641, 20.749], [1.145, 8.088, 24.256], [1.143, 9.342, 22.673], [5.128, 8.212, 18.626], [6.394, 5.503, 23.156], [5.462, 2.535, 15.862], [1.148, 6.616, 22.869], [6.394, 4.128, 24.626], [8.141, 9.344, 22.674], [9.895, 5.505, 23.156], [4.647, 2.836, 24.258], [2.917, 5.332, 21.014], [6.217, 6.59, 19.337], [2.806, 1.021, 19.06], [6.264, 7.951, 20.865], [8.145, 6.619, 22.866], [4.972, 0.373, 18.919], [3.124, 0.276, 20.902], [1.148, 4.09, 22.676], [8.034, 7.582, 18.979], [7.42, 7.234, 16.347], [1.21, 7.588, 20.895], [8.048, 8.952, 20.55], [4.528, 4.1, 20.583], [2.897, 1.688, 24.684], [2.894, 4.129, 24.635], [2.719, 9.413, 18.212], [8.081, 4.125, 20.567], [9.89, 1.69, 24.684], [2.897, 6.94, 24.684], [6.363, 5.34, 21.034], [5.275, 5.469, 15.651], [4.626, 9.292, 20.506], [9.108, 10.42, 16.079], [6.394, 9.38, 24.632], [8.145, 1.372, 22.858], [4.645, 6.618, 22.865], [2.127, 6.261, 16.638], [9.892, 0.254, 23.157], [6.886, 1.325, 19.311], [6.394, 6.937, 24.683], [9.895, 6.94, 24.682], [4.651, 9.343, 22.671], [4.642, 4.091, 22.675], [2.894, 0.254, 23.156], [10.085, 7.998, 17.243], [0.97, 1.107, 18.518], [1.144, 1.366, 22.873], [1.586, 8.095, 17.17], [4.646, 8.088, 24.256], [8.065, 10.134, 18.891], [2.895, 9.381, 24.625], [8.145, 2.838, 24.252], [4.575, 9.58, 17.214], [6.185, 2.882, 20.334], [8.145, 4.096, 22.67], [6.4, 1.687, 24.681], [8.144, 8.088, 24.257], [9.893, 4.131, 24.628], [6.397, 0.251, 23.156], [9.581, 5.446, 20.882], [7.516, 2.122, 17.497], [0.259, 0.349, 15.003], [8.228, 8.834, 17.191], [6.547, 0.024, 21.005], [1.145, 2.839, 24.26], [9.25, 4.598, 16.41], [2.896, 5.501, 23.161], [9.89, 9.381, 24.629], [0.373, 4.199, 18.547], [8.689, 2.334, 19.92], [3.511, 0.965, 16.7], [3.924, 8.388, 15.771], [3.242, 5.155, 15.139], [5.099, 9.311, 13.29], [6.883, 4.301, 16.541], [2.149, 0.567, 13.698], [6.428, 9.817, 16.384], [9.904, 2.386, 18.027], [5.894, 7.361, 14.75], [2.914, 8.897, 13.807], [1.198, 6.915, 19.023], [9.645, 5.994, 18.295], [2.381, 4.914, 18.581], [4.73, 5.27, 18.922], [3.274, 2.916, 19.55], [3.165, 3.634, 16.812], [7.218, 1.184, 15.457], [3.036, 8.15, 20.816], [10.445, 2.325, 15.609], [1.288, 9.201, 15.446]]}, "structure_after_r2SCAN": {"cell_angstrom": [10.5, 10.5, 30.0], "elements": "O O O O O O O O O O Si O O Si O Si O Si Si Si O O Si O Si Si O O O O O O O O O Si Si Si Si O O O O Si Si Si Si O O O O O O Si O Si Si Si O Si Si O O O Si O O O O O O O O O Hf O O Hf O O O O Hf Hf O Hf Hf O O O O O O O Hf Hf Hf O O O Hf O O O O Hf O O O O O Hf Hf O O O O Hf O O O Hf Hf O O Hf Hf O O O Hf O Hf O O Hf Hf O Hf O Hf O O O O O Sm O Sm O O Sm Sm Sm O Sm Sm O O O Sm O O O", "tags": "11111101011001100110110011000111111010000000110010101101010001010100000021221212222211112112111112211221111222121222221121212211222221111121221111111111111111111111", "positions_angstrom": [[8.165, 3.05, 14.575], [2.066, 7.72, 11.874], [9.032, 10.05, 10.869], [1.031, 0.559, 10.533], [10.474, 4.369, 13.809], [1.952, 5.028, 12.325], [4.453, 9.65, 7.078], [7.225, 0.498, 12.81], [8.537, 1.467, 6.629], [9.975, 5.364, 11.391], [2.892, 6.362, 11.968], [7.376, 3.233, 5.316], [0.946, 4.693, 7.318], [3.16, 1.688, 13.034], [7.818, 4.899, 18.576], [6.876, 3.673, 9.239], [5.668, 2.308, 6.841], [5.661, 0.052, 12.42], [1.418, 2.146, 10.66], [7.638, 4.477, 6.357], [7.636, 4.57, 10.326], [6.953, 2.111, 9.747], [7.037, 1.801, 6.101], [3.736, 7.984, 9.136], [3.953, 2.311, 15.858], [10.266, 10.262, 9.854], [4.227, 7.091, 6.73], [0.634, 2.072, 6.909], [2.06, 8.692, 7.211], [9.698, -0.099, 13.329], [3.768, 6.585, 13.342], [3.86, 5.967, 10.708], [5.692, -0.023, 10.813], [0.354, 2.943, 11.603], [8.21, 7.077, 10.632], [10.15, 5.696, 7.341], [8.491, 10.001, 12.373], [1.544, 3.213, 7.647], [5.978, 0.838, 9.488], [6.539, 0.26, 5.724], [0.088, 8.867, 9.043], [5.784, 6.479, 8.706], [7.687, 3.846, 7.855], [4.573, 2.698, 7.967], [7.112, 7.336, 11.792], [4.8, 7.024, 9.896], [0.469, 8.68, 7.461], [9.09, 5.178, 6.216], [5.76, 7.756, 10.965], [5.279, 3.87, 8.881], [6.822, 6.272, 12.913], [10.352, 9.984, 6.686], [2.785, 2.242, 11.552], [9.652, 3.543, 14.947], [9.738, 0.863, 8.816], [0.428, 4.43, 12.26], [5.798, 6.813, 7.099], [8.851, 5.662, 10.282], [4.536, 1.378, 8.923], [9.944, 0.983, 7.215], [3.575, 8.362, 7.548], [7.79, 8.582, 12.65], [6.461, 5.6, 6.27], [3.227, 2.706, 14.324], [6.073, 9.755, 6.94], [4.724, 1.271, 12.91], [9.519, 5.755, 8.835], [6.605, 8.215, 6.788], [3.15, 3.108, 7.306], [6.627, 10.364, 8.356], [1.504, 2.949, 9.235], [10.481, 7.232, 6.944], [4.858, 1.255, 22.669], [10.208, 8.721, 20.552], [1.355, 7.976, 24.059], [1.353, 9.23, 22.476], [5.329, 8.105, 18.443], [6.604, 5.392, 22.958], [5.53, 2.514, 15.625], [1.358, 6.504, 22.671], [6.604, 4.017, 24.429], [8.352, 9.232, 22.476], [10.105, 5.393, 22.959], [4.857, 2.724, 24.06], [3.168, 5.199, 20.813], [6.445, 6.493, 19.157], [3.002, 0.914, 18.924], [6.449, 7.851, 20.688], [8.355, 6.507, 22.669], [5.13, 0.271, 18.718], [3.304, 0.152, 20.738], [1.358, 3.979, 22.479], [8.253, 7.512, 18.849], [7.587, 6.964, 16.364], [1.35, 7.596, 20.754], [8.222, 8.892, 20.377], [4.786, 3.998, 20.393], [3.107, 1.577, 24.486], [3.105, 4.018, 24.437], [2.92, 9.327, 18.111], [8.332, 4.032, 20.391], [10.1, 1.578, 24.486], [3.107, 6.828, 24.487], [6.597, 5.25, 20.847], [5.246, 5.424, 15.511], [4.795, 9.148, 20.328], [9.212, 10.405, 16.018], [6.604, 9.268, 24.434], [8.356, 1.26, 22.66], [4.855, 6.507, 22.667], [2.022, 6.15, 16.498], [10.103, 0.142, 22.96], [7.026, 1.241, 19.166], [6.604, 6.826, 24.486], [10.105, 6.828, 24.485], [4.861, 9.231, 22.474], [4.852, 3.98, 22.478], [3.105, 0.142, 22.959], [10.236, 8.015, 17.036], [1.202, 0.962, 18.266], [1.354, 1.255, 22.676], [1.758, 8.047, 17.02], [4.857, 7.976, 24.058], [8.198, 10.051, 18.683], [3.105, 9.269, 24.428], [8.355, 2.726, 24.055], [4.7, 9.464, 17.058], [6.412, 2.776, 20.235], [8.355, 3.984, 22.473], [6.61, 1.575, 24.483], [8.354, 7.977, 24.06], [10.104, 4.02, 24.43], [6.607, 0.14, 22.958], [9.813, 5.376, 20.749], [7.53, 2.027, 17.346], [0.315, 0.276, 14.862], [8.365, 8.722, 17.064], [6.722, -0.084, 20.815], [1.355, 2.728, 24.063], [9.392, 4.419, 16.274], [3.106, 5.39, 22.963], [10.1, 9.269, 24.431], [0.49, 4.05, 18.489], [8.846, 2.193, 19.771], [3.707, 0.816, 16.434], [3.855, 8.229, 15.73], [3.176, 5.069, 14.94], [5.151, 9.289, 13.254], [6.936, 4.285, 16.426], [2.121, 0.539, 13.504], [6.538, 9.515, 16.11], [10.027, 2.218, 17.828], [5.995, 7.326, 14.704], [2.916, 8.819, 13.639], [1.359, 6.935, 18.878], [9.838, 5.917, 18.006], [2.533, 4.817, 18.504], [5.027, 5.123, 18.687], [3.535, 2.788, 19.392], [3.242, 3.486, 16.682], [7.259, 1.081, 15.263], [3.22, 8.018, 20.67], [10.604, 2.25, 15.359], [1.354, 9.168, 15.312]]}, "notes_on_the_results": {"known_limit": "Where our DFT code holds a lanthanide's 4f shell in the core, it uses pslibrary's PAW files with an added f projector. That projector was set by agreement with VASP, so a repeat in VASP isn't wholly independent. "}, "run_times": ["melt and quench of 2 cells with the learned potential PET-MAD, 64 runs (164 atoms): 2,172 to 5,386 s each on 4 vCPUs (AMD EPYC, Intel Xeon).", "r²SCAN relaxation in our DFT code, 128 runs (164 atoms): 154 to 1,190 s each on 16 vCPUs (AMD EPYC, Intel Xeon).", "HSE06 single point in our DFT code, 4 runs (164 atoms): 457 to 624 s each on 16 vCPUs (AMD EPYC)."]}